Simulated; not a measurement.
{"formula": "Mg2Cr2O7", "space_group": "P-1", "property": "infrared spectrum", "method": {"name": "r²SCAN+U (U = 1 eV on Cr), from the harmonic vibrations at Γ and the Born charges, with those charges from Berry phases, and with the electronic permittivity in HSE06", "program": "dft", "known_error": "In our tests of r²SCAN on 200 measured infrared and Raman lines of 41 crystals, half of the frequencies were within 1.6% and nine in ten within 7%, soft ones worst, but no intensity was compared with a measurement; none of those tests was on a magnet."}, "notes": ["In our tests HSE06's electronic permittivity was 5% below the measured one in MnO, and 7 to 25% below PBEsol+U's in four oxides.", "By symmetry, the optical modes are 33Ag, seen in Raman spectra alone; and 30Au, seen in infrared spectra alone.", "Only a few kinds of bond are examined in naming a mode's motion, so it may also stretch others.", "The lines are at their harmonic, transverse frequencies. Stability away from Γ wasn't calculated. Intensities are areas, averaged over directions and for a mole of the formula as it's written. A relative one has the largest as 100, and is null where symmetry forbids the line. Only the main shares of the kinetic energy are given.", "The remaining notes are on the crystal's structure and ground state.", "r²SCAN+U can choose the wrong magnetic order, or give one to a crystal that really has none."], "caution": "The crystal's structure or ground state is in some doubt; see the notes after the results.", "structure": {"cell": {"a": 4.9, "b": 5.409, "c": 10.525, "alpha": 103.39, "beta": 101.01, "gamma": 97.87}, "sites": [["Mg", "2i", 0.0089, 0.2836, 0.0814], ["Mg", "2i", 0.0768, 0.2927, 0.588], ["Cr", "2i", 0.3403, 0.3202, 0.8789], ["Cr", "2i", 0.4654, 0.1408, 0.3544], ["O", "2i", 0.1149, 0.4623, 0.7774], ["O", "2i", 0.1725, 0.0724, 0.9269], ["O", "2i", 0.2089, 0.064, 0.4316], ["O", "2i", 0.2678, 0.6325, 0.5418], ["O", "2i", 0.2874, 0.5657, 0.0378], ["O", "2i", 0.3408, 0.2512, 0.2331], ["O", "2i", 0.4098, 0.1219, 0.7049]], "relaxed_in": "r²SCAN+U (U = 1 eV on Cr)", "starting_structure": "a guess, made by putting other elements into another crystal's structure, and relaxing or resizing it with learned potentials"}, "values": {"infrared_active_lines": 30, "strongest_line_cm-1": 813, "its_intensity_km_per_mol": 1038, "total_intensity_km_per_mol": 7781, "highest_polar_longitudinal_frequency_cm-1": 1065, "lines": [{"frequency_cm-1": 91, "symmetry": "Ag", "relative_intensity": null, "raman_active": true, "kinetic_energy": "O 68%, Cr 30%"}, {"frequency_cm-1": 96, "symmetry": "Au", "relative_intensity": 0, "raman_active": false, "kinetic_energy": "Cr 37%, O 36%, Mg 27%"}, {"frequency_cm-1": 129, "symmetry": "Au", "relative_intensity": 3, "raman_active": false, "kinetic_energy": "O 73%, Mg 17%"}, {"frequency_cm-1": 133, "symmetry": "Au", "relative_intensity": 0, "raman_active": false, "kinetic_energy": "O 60%, Cr 25%, Mg 15%"}, {"frequency_cm-1": 144, "symmetry": "Ag", "relative_intensity": null, "raman_active": true, "kinetic_energy": "O 57%, Cr 38%"}, {"frequency_cm-1": 151, "symmetry": "Ag", "relative_intensity": null, "raman_active": true, "kinetic_energy": "O 65%, Cr 30%"}, {"frequency_cm-1": 161, "symmetry": "Ag", "relative_intensity": null, "raman_active": true, "kinetic_energy": "O 72%, Cr 21%"}, {"frequency_cm-1": 175, "symmetry": "Au", "relative_intensity": 4, "raman_active": false, "kinetic_energy": "O 58%, Cr 24%, Mg 18%"}, {"frequency_cm-1": 182, "symmetry": "Ag", "relative_intensity": null, "raman_active": true, "kinetic_energy": "O 49%, Mg 39%"}, {"frequency_cm-1": 207, "symmetry": "Ag", "relative_intensity": null, "raman_active": true, "kinetic_energy": "Mg 45%, O 35%, Cr 20%"}, {"frequency_cm-1": 215, "symmetry": "Au", "relative_intensity": 8, "raman_active": false, "kinetic_energy": "O 82%"}, {"frequency_cm-1": 216, "symmetry": "Ag", "relative_intensity": null, "raman_active": true, "kinetic_energy": "O 82%"}, {"frequency_cm-1": 217, "symmetry": "Au", "relative_intensity": 4, "raman_active": false, "kinetic_energy": "O 74%, Mg 20%"}, {"frequency_cm-1": 227, "symmetry": "Au", "relative_intensity": 4, "raman_active": false, "kinetic_energy": "O 59%, Cr 34%"}, {"frequency_cm-1": 232, "symmetry": "Ag", "relative_intensity": null, "raman_active": true, "kinetic_energy": "O 44%, Mg 30%, Cr 27%"}, {"frequency_cm-1": 244, "symmetry": "Ag", "relative_intensity": null, "raman_active": true, "kinetic_energy": "O 49%, Cr 28%, Mg 22%"}, {"frequency_cm-1": 248, "symmetry": "Au", "relative_intensity": 48, "raman_active": false, "kinetic_energy": "Mg 63%, O 31%"}, {"frequency_cm-1": 259, "symmetry": "Ag", "relative_intensity": null, "raman_active": true, "kinetic_energy": "Mg 43%, O 37%, Cr 20%"}, {"frequency_cm-1": 265, "symmetry": "Ag", "relative_intensity": null, "raman_active": true, "kinetic_energy": "Mg 63%, O 24%"}, {"frequency_cm-1": 270, "symmetry": "Au", "relative_intensity": 2, "raman_active": false, "kinetic_energy": "Mg 49%, O 40%"}, {"frequency_cm-1": 276, "symmetry": "Ag", "relative_intensity": null, "raman_active": true, "kinetic_energy": "Mg 45%, O 36%, Cr 19%"}, {"frequency_cm-1": 285, "symmetry": "Au", "relative_intensity": 21, "raman_active": false, "kinetic_energy": "O 49%, Mg 40%"}, {"frequency_cm-1": 291, "symmetry": "Ag", "relative_intensity": null, "raman_active": true, "kinetic_energy": "Mg 68%, O 26%"}, {"frequency_cm-1": 304, "symmetry": "Ag", "relative_intensity": null, "raman_active": true, "kinetic_energy": "O 63%, Mg 20%, Cr 17%"}, {"frequency_cm-1": 306, "symmetry": "Au", "relative_intensity": 15, "raman_active": false, "kinetic_energy": "O 61%, Cr 20%, Mg 19%"}, {"frequency_cm-1": 310, "symmetry": "Au", "relative_intensity": 12, "raman_active": false, "kinetic_energy": "O 56%, Mg 33%"}, {"frequency_cm-1": 318, "symmetry": "Au", "relative_intensity": 6, "raman_active": false, "kinetic_energy": "O 61%, Mg 28%"}, {"frequency_cm-1": 337, "symmetry": "Ag", "relative_intensity": null, "raman_active": true, "kinetic_energy": "O 73%, Cr 17%"}, {"frequency_cm-1": 348, "symmetry": "Au", "relative_intensity": 19, "raman_active": false, "kinetic_energy": "O 51%, Mg 39%"}, {"frequency_cm-1": 352, "symmetry": "Ag", "relative_intensity": null, "raman_active": true, "kinetic_energy": "O 53%, Mg 30%, Cr 16%"}, {"frequency_cm-1": 361, "symmetry": "Ag", "relative_intensity": null, "raman_active": true, "kinetic_energy": "O 69%, Mg 20%"}, {"frequency_cm-1": 375, "symmetry": "Au", "relative_intensity": 4, "raman_active": false, "kinetic_energy": "O 75%, Cr 22%"}, {"frequency_cm-1": 383, "symmetry": "Ag", "relative_intensity": null, "raman_active": true, "kinetic_energy": "O 91%"}, {"frequency_cm-1": 383, "symmetry": "Au", "relative_intensity": 13, "raman_active": false, "kinetic_energy": "Mg 49%, O 39%"}, {"frequency_cm-1": 394, "symmetry": "Ag", "relative_intensity": null, "raman_active": true, "kinetic_energy": "O 64%, Mg 19%, Cr 16%"}, {"frequency_cm-1": 396, "symmetry": "Au", "relative_intensity": 1, "raman_active": false, "kinetic_energy": "O 81%"}, {"frequency_cm-1": 398, "symmetry": "Au", "relative_intensity": 19, "raman_active": false, "kinetic_energy": "O 48%, Mg 46%"}, {"frequency_cm-1": 400, "symmetry": "Ag", "relative_intensity": null, "raman_active": true, "kinetic_energy": "O 57%, Cr 25%, Mg 18%"}, {"frequency_cm-1": 414, "symmetry": "Ag", "relative_intensity": null, "raman_active": true, "kinetic_energy": "O 71%, Cr 17%"}, {"frequency_cm-1": 420, "symmetry": "Ag", "relative_intensity": null, "raman_active": true, "kinetic_energy": "O 75%"}, {"frequency_cm-1": 436, "symmetry": "Ag", "relative_intensity": null, "raman_active": true, "kinetic_energy": "Mg 44%, O 33%, Cr 23%"}, {"frequency_cm-1": 442, "symmetry": "Au", "relative_intensity": 0, "raman_active": false, "kinetic_energy": "O 83%"}, {"frequency_cm-1": 452, "symmetry": "Ag", "relative_intensity": null, "raman_active": true, "kinetic_energy": "O 83%"}, {"frequency_cm-1": 457, "symmetry": "Au", "relative_intensity": 22, "raman_active": false, "kinetic_energy": "O 87%"}, {"frequency_cm-1": 464, "symmetry": "Au", "relative_intensity": 4, "raman_active": false, "kinetic_energy": "O 87%"}, {"frequency_cm-1": 498, "symmetry": "Au", "relative_intensity": 53, "raman_active": false, "kinetic_energy": "O 73%, Cr 19%"}, {"frequency_cm-1": 499, "symmetry": "Ag", "relative_intensity": null, "raman_active": true, "kinetic_energy": "O 97%"}, {"frequency_cm-1": 589, "symmetry": "Au", "relative_intensity": 36, "raman_active": false, "kinetic_energy": "O 80%, Mg 17%"}, {"frequency_cm-1": 593, "symmetry": "Ag", "relative_intensity": null, "raman_active": true, "kinetic_energy": "O 74%, Mg 21%"}, {"frequency_cm-1": 687, "symmetry": "Au", "relative_intensity": 48, "raman_active": false, "kinetic_energy": "O 78%, Cr 20%", "motion": "stretches Cr–O"}, {"frequency_cm-1": 710, "symmetry": "Ag", "relative_intensity": null, "raman_active": true, "kinetic_energy": "O 94%", "motion": "stretches Cr–O"}, {"frequency_cm-1": 730, "symmetry": "Au", "relative_intensity": 74, "raman_active": false, "kinetic_energy": "O 73%, Cr 26%", "motion": "stretches Cr–O"}, {"frequency_cm-1": 746, "symmetry": "Ag", "relative_intensity": null, "raman_active": true, "kinetic_energy": "O 73%, Cr 26%", "motion": "stretches Cr–O"}, {"frequency_cm-1": 813, "symmetry": "Au", "relative_intensity": 100, "raman_active": false, "kinetic_energy": "O 85%", "motion": "stretches Cr–O"}, {"frequency_cm-1": 838, "symmetry": "Au", "relative_intensity": 58, "raman_active": false, "kinetic_energy": "O 65%, Cr 34%", "motion": "stretches Cr–O"}, {"frequency_cm-1": 847, "symmetry": "Ag", "relative_intensity": null, "raman_active": true, "kinetic_energy": "O 79%, Cr 21%", "motion": "stretches Cr–O"}, {"frequency_cm-1": 847, "symmetry": "Au", "relative_intensity": 57, "raman_active": false, "kinetic_energy": "O 84%, Cr 15%", "motion": "stretches Cr–O"}, {"frequency_cm-1": 864, "symmetry": "Ag", "relative_intensity": null, "raman_active": true, "kinetic_energy": "O 79%, Cr 20%", "motion": "stretches Cr–O"}, {"frequency_cm-1": 871, "symmetry": "Au", "relative_intensity": 70, "raman_active": false, "kinetic_energy": "O 68%, Cr 31%", "motion": "stretches Cr–O"}, {"frequency_cm-1": 892, "symmetry": "Ag", "relative_intensity": null, "raman_active": true, "kinetic_energy": "O 80%, Cr 19%", "motion": "stretches Cr–O"}, {"frequency_cm-1": 905, "symmetry": "Ag", "relative_intensity": null, "raman_active": true, "kinetic_energy": "O 75%, Cr 24%", "motion": "stretches Cr–O"}, {"frequency_cm-1": 1032, "symmetry": "Au", "relative_intensity": 43, "raman_active": false, "kinetic_energy": "O 74%, Cr 26%", "motion": "stretches Cr–O"}, {"frequency_cm-1": 1046, "symmetry": "Ag", "relative_intensity": null, "raman_active": true, "kinetic_energy": "O 72%, Cr 28%", "motion": "stretches Cr–O"}]}, "ground_state": {"method": "r²SCAN+U", "program": "dft", "energy_above_hull_meV_per_atom": 47, "magnetic_order": "ferromagnetic", "kind_of_order_is_decided_in_this_method": false}, "notes_on_the_results": {"notes": ["The Born charges, as means over directions and each element's atoms, are 2.51 for Mg, 3.09 for Cr and −1.60 for O. A line's dipole needn't follow from the mean Born charges, since their principal values run from 1.78 to 2.93 for Mg, from 2.27 to 3.71 for Cr and from −4.14 to −0.20 for O.", "The remaining notes are on the crystal's structure and ground state.", "The magnetic order is undecided, since the lowest states are too close to rank with confidence.", "The gap depends on the order: in r²SCAN+U and on the same k-points, another state, with opposed spins and no net moment, has a gap that is 0.06 eV wider.", "In our tests on oxides of tetravalent or pentavalent Cr, so narrow a gap in r²SCAN with a U was typically a quarter of HSE06's. So it may be several times too narrow, though the only one that we could set against measurement was too wide."]}, "run_times": {"this_property": ["r²SCAN+U finite-difference Γ-point phonons with their ground state (22 atoms, 168 k-points, spin-polarised): 18 min on 16 vCPUs (AMD EPYC).", "r²SCAN+U single point with Berry-phase polarisation, 67 runs (22 atoms, 224 k-points, spin-polarised): 21 s to 2.9 min each on 16 vCPUs, summing to 97 min.", "HSE06 single point (22 atoms, 32 k-points, spin-polarised): 4.7 min on 16 vCPUs (AMD EPYC).", "HSE06 DFPT permittivity and Born charges with their ground state (22 atoms, 32 k-points, further k-points of its own for the field's response, spin-polarised): 16 min on 32 vCPUs (Intel Xeon).", "Together these used 41 vCPU-hours."]}}